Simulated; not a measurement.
{"formula": "CoCO3", "space_group": "Pnma", "property": "altermagnetism and spin splitting", "method": {"name": "r²SCAN+U (U = 2.3 eV on Co)", "program": "dft", "known_error": "Its classing of a given order agreed with a second analysis for all 137 antiferromagnets in our tests, and r²SCAN overstated the largest splitting by 40% in the one metal that we set against photoemission (Yang et al., arXiv:2405.12575)."}, "notes": ["The remaining notes are on the crystal's structure and ground state.", "In our tests on oxides, the gap in r²SCAN with a U missed measured ones by 0.5 eV on average, and was about as often too wide as too narrow.", "r²SCAN+U can choose the wrong magnetic order, or give one to a crystal that really has none."], "values": {"is_altermagnet": true, "largest_spin_moment_within_a_sphere_μB": 2.62, "wave_type": "d", "mean_splitting_in_the_top_1_eV_of_filled_states_eV": 0.027, "mean_splitting_in_the_bottom_1_eV_of_empty_states_eV": 0.011, "largest_splitting_in_those_filled_states_eV": 0.225, "is_clearly_below_other_sorts_of_order": true, "best_other_order_less_best_altermagnet_meV_per_magnetic_atom": 1.7}, "structure": {"cell": {"a": 5.885, "b": 7.594, "c": 4.33}, "sites": [["Co", "4a", 0, 0, 0], ["C", "4c", 0.1312, 0.25, 0.4991], ["O", "4c", 0.0426, 0.25, 0.2304], ["O", "8d", 0.1806, 0.1033, 0.6333]], "relaxed_in": "r²SCAN+U (U = 2.3 eV on Co)", "starting_structure": "a calculated one from the Open Quantum Materials Database"}, "ground_state": {"method": "r²SCAN+U", "program": "dft", "energy_above_hull_meV_per_atom": 34, "magnetic_order": "antiferromagnetic"}, "notes_on_the_results": {"notes": ["In the calculated order, spins are parallel out to 3.65 Å, and opposed in all of the Co–Co pairs at 3.80 Å and in none at 4.33 Å. The real crystal's pattern can be another.", "It is an altermagnet, of d-wave type. No translation or inversion takes one spin's atoms to the other's, but a twofold screw rotation does. So the two spins' bands are split, with a sign that changes across two surfaces through Γ. Of the orders that were searched, the best that isn't an altermagnet lies 1.7 meV per Co higher. That compares the best order of each sort on the structure and k-points of the search's rougher runs, and so leaves out what each gains by relaxing. An order that alternates from cell to cell is no altermagnet. For each of the 7 distinct ways to double the cell, the one that is most like this order was also run, with no atom moved from this order's own relaxed structure. The lowest of those, which alternates across the (100) planes, lies 1.7 meV per Co higher. The energy that is given for the best other order counts the lowest of the doubled cells too.", "The splittings leave out spin–orbit coupling, and are between each band and the same band of the other spin at its k-point. A mean splitting is over a mesh of 1,009 k-points that is skewed to keep off the planes where symmetry allows no splitting. The largest splitting found in the top 1 eV of the filled states is 0.23 eV, between −1.04 and −0.82 eV from the valence top, at a point near k = (0.32, 0.23, 0.01). Bands are paired in order of energy, which understates a splitting where they cross. Here k is in the reciprocal axes of the conventional cell.", "The remaining notes are on the crystal's structure and ground state.", "The crystal lies 34 meV per atom above another structure of this formula, a measured one (COD 9007713) in space group R-3c."]}, "run_times": {"this_property": ["r²SCAN+U single point with band energies, 2 runs (20 atoms, 200 k-points, bands at 252 k-points, spin-polarised): 27 to 29 s each on 16 vCPUs (AMD EPYC).", "r²SCAN+U single point, 8 runs (spin-polarised): from 11 s (20 atoms, 96 k-points) to 29 s (40 atoms, 48 k-points) on 16 vCPUs, summing to 3.4 min.", "Together these used 69 vCPU-minutes."]}}